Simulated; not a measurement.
{"formula": "SrLa2Co3O9", "space_group": "C2/c", "property": "magnetic moments under pressure", "method": {"name": "r²SCAN+U (U = 2.3 eV on Co), from cells of slightly less and more volume with the shape and atoms relaxed, at 0 K", "program": "dft", "known_error": "In our tests of r²SCAN on three strongly magnetic metals, the net moment's fall with pressure was within 12% of the measured one in two of them, but three times too small in YFe₂, and in 29 crystals whose d ln m/d ln V was 1 or more, another meta-GGA found no magnetic order in half, and typically differed by a factor of two in the rest."}, "notes": ["The remaining notes are on the crystal's structure and ground state.", "r²SCAN+U can choose the wrong magnetic order, or give one to a crystal that really has none."], "caution": "The crystal's structure or ground state is in some doubt; see the notes after the results.", "values": {"log_moment_slope_with_log_volume": 0.31, "hydrostatic_bulk_modulus_GPa": 155}, "structure": {"cell": {"a": 9.725, "b": 5.435, "c": 13.311, "beta": 90.77}, "sites": [["Sr", "4e", 0, 0.0063, 0.25], ["La", "8f", 0.1679, 0.4964, 0.915], ["Co", "4a", 0, 0, 0], ["Co", "8f", 0.1634, 0.499, 0.6655], ["O", "4e", 0, 0.5389, 0.25], ["O", "8f", 0.0512, 0.2811, 0.0749], ["O", "8f", 0.1129, 0.2265, 0.5903], ["O", "8f", 0.1759, 0.0461, 0.9224], ["O", "8f", 0.2247, 0.2479, 0.2445]], "relaxed_in": "r²SCAN+U (U = 2.3 eV on Co)", "starting_structure": "a calculated one from the Materials Project"}, "ground_state": {"method": "r²SCAN+U", "program": "dft", "energy_above_hull_meV_per_atom": 22, "magnetic_order": "ferrimagnetic", "kind_of_order_is_decided_in_this_method": false}, "notes_on_the_results": {"notes": ["With 2% less and more volume (steps of 0.02 in ln V), and the shape and atoms relaxed, in the same magnetic order, the pressure changes by +3.28 and −2.94 GPa, which is a bulk modulus of 155 GPa. Each 1% of volume changes a by 0.36%, b by 0.36% and c by 0.29%, and the angles too.", "The integral of the spin density's size, which is 0.66 μB per atom, changes by −0.62% when squeezed and by +0.61% when stretched, so d ln m/d ln V is 0.31. The net moment doesn't change.", "The remaining notes are on the crystal's structure and ground state.", "The crystal's relaxation began in space group P-1 with 30 atoms in the primitive cell, and ended within 0.03 Å of the higher symmetry of space group C2/c.", "Started from a learned potential's guess instead, DFT relaxes the crystal into another form, with space group P-1 and 11.40 Å³ per atom, which is 11 meV per atom lower.", "Another structure of this formula, one from the Materials Project in space group P-1, lies 10 meV per atom below the crystal.", "The crystal comes out as a metal with its U, which suits insulators: a U favours moments, and an order of charges or orbitals that would open a gap can be missed."]}, "run_times": {"this_property": ["r²SCAN+U relaxation in a fixed cell, 11 runs (30 atoms, 270 k-points, spin-polarised): from 2.7 min (1 step) to 16 min (9 steps) on 16 vCPUs (Intel Xeon), summing to 2.2 h."]}}